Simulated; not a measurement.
{"formula": "Ti4Ir2Pd3", "space_group": "C2/m", "property": "magnetic ground state among collinear orders", "method": {"name": "r²SCAN", "program": "dft", "known_error": "On metals with no moment on V to Ni or in an f shell in our tests, it told rightly whether a magnet has a net moment or is an antiferromagnet in 4 of 7, gave moments to 7 of 18 that have no magnetic order, and made weak magnets' moments several times too large. Its competing phases and elements may have used any of our builds. Put on one zero, their energies agreed within 0.13 meV per atom in nine of ten, but about one magnetic run in fifty ended in another state."}, "notes": ["The moments are spins alone, and a site's is that within a sphere whose radius is about 0.4 of its atom's shortest bond.", "A label such as Ti1 counts that element's sites, in the structure's order.", "The values with spin–orbit coupling rest on a further run, with no atom moved and the spins started along c. All the others leave it out.", "The polarisation is averaged over about 0.1 eV."], "caution": "Some of these results are doubtful; see the notes after them.", "values": {"magnetic_order": "ferromagnetic", "kind_of_order_is_decided_in_this_method": false, "net_moment_μB_per_formula_unit": 1.44, "magnetisation_T": 0.12, "site_moments_μB": {"Ti1": 0.38, "Ti2": 0.17, "Ir": -0.06, "Pd1": 0.04}, "spin_polarisation_at_fermi_level_percent": 27, "with_spin_orbit": {"sizes_of_spin_moments_μB": {"Ti": {"from": 0.17, "to": 0.39}}, "net_spin_moment_μB_per_formula_unit": 1.45}, "without_it_on_the_same_k_points": {"sizes_of_spin_moments_μB": {"Ti": {"from": 0.19, "to": 0.4}}, "net_spin_moment_μB_per_formula_unit": 1.54}, "list_of_orders": [{"order": "parallel spins", "energy_meV_per_magnetic_atom": 0}, {"order": "spins opposed in none of the Ti1–Ti1 pairs at 4.07 Å, none at 4.58 Å and all at 5.56 Å (0.4 μB on only half of the Ti)", "energy_meV_per_magnetic_atom": 2.5}, {"order": "spins opposed in all of the Ti1–Ti1 pairs at 4.07 Å, half at 4.58 Å and all at 5.56 Å (0.4 μB on only half of the Ti)", "energy_meV_per_magnetic_atom": 2.9}, {"order": "spins opposed in all of the Ti1–Ti1 pairs at 4.07 Å, half at 4.58 Å and none at 5.56 Å (0.4 μB on only half of the Ti)", "energy_meV_per_magnetic_atom": 4.9}]}, "structure": {"cell": {"a": 8.209, "b": 4.068, "c": 8.305, "beta": 99.87}, "sites": [["Ti", "4i", 0.0257, 0, 0.3382], ["Ti", "4i", 0.3384, 0, 0.1158], ["Ir", "4i", 0.3202, 0, 0.7928], ["Pd", "2a", 0, 0, 0], ["Pd", "4i", 0.3375, 0, 0.4384]], "relaxed_in": "r²SCAN", "starting_structure": "a calculated one from the Alexandria database"}, "ground_state": {"method": "r²SCAN", "program": "dft", "energy_above_hull_meV_per_atom": 75}, "notes_on_the_results": {"notes": ["By their coarse meshes of k-points, the list's energies can be several meV off.", "The magnetic order is undecided, since the lowest states are too close to rank with confidence. One of them has opposed spins and no net moment, and the values are for another. DFT often gives a metal weak moments that the real one lacks, so this one's may not be real.", "This is the lowest state found from 27 collinear starts. The list's distances and energies, per magnetic atom, are from rougher runs with fewer k-points, on the structure relaxed from parallel spins. With the two compared states relaxed and with the full k-points, the best other state (spins opposed in all of the pairs at 4.07 Å, half at 4.58 Å and all at 5.56 Å) lies 0.4 meV per magnetic atom higher. The list leaves out further states, from +4.9 up. The atoms that count as magnetic here are half of the Ti."]}}